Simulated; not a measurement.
{"material": "amorphous Si₃₀Ge₂₀Se₃₁Te₁₉", "family": "selector and phase-change alloys", "design": {"base": "Ge", "second": "Si", "second_percent": 30, "third": "Te", "third_percent": 19, "fourth": "Se", "fourth_percent": 31}, "nominal_atomic_percent": {"Ge": 20.0, "Se": 31.0, "Si": 30.0, "Te": 19.0}, "method": "One cell of this glass, which learned potentials quenched from the melt and DFT then relaxed. One cell's values scatter about the glass's. The melts were cooled under a load, which was chosen to bring six trial glasses near their measured densities. So fast a quench leaves more disorder than a real glass has, and the composition may really crystallise or unmix. VASP then calculated the cells in r²SCAN+rVV10 at one k-point, without spin. A learned potential proposes how the ions follow a strain or a field, and directions in which it slides are pinned. That can leave one cell's modulus a fifth too high. The moduli are Voigt's averages, an upper bound. Neighbours are counted within 0.4 Å of the sum of their covalent radii but not across four-membered rings, and their means are over the atoms. The mean bond length averages each kind of bond's median. The formation energy is from the elements' crystals and molecules, with no correction. The electrons' responses are plain r²SCAN's. The spectrum is of independent electrons on a finer mesh, with the empty bands raised by HSE06's shift. Tauc's line is fitted where α is 100,000 to 400,000 per cm. The index is at 1550 nm, from that spectrum alone. The index leaves out the defects' absorption, below the Tauc gap or under 0.25 eV in r²SCAN. A nearly gapless cell's index can be a fifth from the others'.", "check_against_measurements": {"summary": "Against measurements on chalcogenide films and glasses, this method's mean error, and its root-mean-square error in a change, were: density 3% low and 4% (32 cases, and 1 with no value); Young's modulus 14% low and 20% (32 cases); index 7% high and 11% (18 cases); dielectric constant κ 4% high and 24% (8 cases, and 2 with no value); Tauc gap 22% low and 29% (27 cases). Over amorphous materials of all sorts, they were 1% high and 2% for 50 bond lengths, and 1% high and 13% for 53 coordination numbers. Between like materials the Tauc gap did no better than predicting no change. There were too few cases to judge dielectric constant κ. No formation energy or thermal conductivity was compared.", "properties": {"density": {"bar": "met", "least_change_taken_as_resolved": "10%"}, "Young's modulus": {"bar": "missed, with an error in a change of 20%, against a bar of 13% and 44% for predicting no change", "least_change_taken_as_resolved": "22%"}, "refractive index": {"bar": "missed, with an error in a change of 11%, against a bar of 3.5% and 22% for predicting no change", "least_change_taken_as_resolved": "13%"}, "mean bond length": {"bar": "missed, with an error in a change of 2.7% among films, against a bar of 2% and 22% for predicting no change", "least_change_taken_as_resolved": "4%"}, "mean coordination number": {"bar": "missed, with an error in a change of 13% (15% among films), against a bar of 10% and 69% for predicting no change", "least_change_taken_as_resolved": "17%"}}, "failed": {"Tauc gap, between like materials": "an error in a change of 29%, against a bar of 9% and 24% for predicting no change"}}, "atoms_in_the_cell": {"Ge": 20, "Se": 31, "Si": 30, "Te": 19}, "density_g_per_cm3": 4.054, "youngs_modulus_gpa": 24.463, "mean_coordination": 3.06, "mean_bond_length_angstrom": 2.458, "formation_energy_ev_per_atom": -0.103, "refractive_index": 3.019, "tauc_gap_ev": 1.084, "bulk_modulus_gpa": 18.659, "shear_modulus_gpa": 9.545, "hse06_gap_between_levels_at_gamma_ev": 0.768, "failures": ["It gave no response to a field. The electrons didn't reach self-consistency."], "structure_from_the_learned_potential": {"cubic_cell_side_angstrom": 14.314, "positions_angstrom": {"Ge": [[9.178, 10.381, 4.972], [1.399, 0.083, 2.259], [12.249, 11.256, 13.664], [13.825, 8.04, 12.884], [3.57, 6.733, 2.394], [13.314, 6.146, 9.76], [1.119, 11.947, 2.85], [2.922, 9.899, 12.435], [1.648, 12.999, 11.994], [7.498, 12.408, 9.979], [14.143, 5.251, 1.402], [11.41, 7.709, 13.347], [2.147, 12.968, 6.584], [0.44, 9.326, 5.137], [13.038, 2.964, 1.556], [14.09, 0.823, 0.514], [2.932, 2.455, 12.535], [0.088, 5.695, 13.251], [10.133, 5.762, 12.486], [8.127, 14.307, 5.72]], "Se": [[2.564, 5.68, 7.834], [8.069, 4.415, 5.205], [14.239, 8.201, 7.174], [5.245, 11.772, 9.757], [3.352, 11.15, 3.685], [11.011, 14.09, 9.884], [0.134, 14.06, 5.828], [7.532, 0.037, 8.39], [6.236, 5.984, 8.439], [6.587, 8.812, 10.979], [3.605, 0.832, 1.796], [11.701, 13.698, 2.527], [12.704, 11.144, 8.057], [10.571, 0.267, 13.599], [2.358, 2.94, 4.859], [8.009, 13.179, 12.173], [5.506, 2.855, 6.806], [3.928, 7.956, 13.565], [5.838, 3.085, 2.978], [11.287, 7.138, 6.647], [9.35, 11.151, 1.688], [6.458, 5.494, 11.975], [4.067, 13.996, 5.585], [1.945, 8.638, 10.068], [13.113, 11.844, 11.502], [8.129, 0.464, 2.377], [3.626, 9.234, 6.879], [2.103, 13.565, 8.92], [5.821, 12.241, 1.021], [2.677, 4.484, 1.53], [10.372, 2.374, 7.182]], "Si": [[2.462, 1.496, 8.538], [9.239, 10.934, 9.19], [2.034, 7.914, 7.902], [8.126, 5.484, 7.253], [2.338, 10.699, 5.647], [6.772, 11.588, 13.321], [0.694, 1.28, 4.229], [3.595, 2.841, 2.776], [13.961, 9.773, 0.192], [7.408, 6.757, 10.28], [4.794, 11.53, 12.021], [7.645, 12.518, 2.325], [10.313, 9.448, 10.674], [9.051, 7.442, 6.408], [5.83, 4.197, 4.95], [12.528, 10.097, 10.112], [14.008, 8.34, 10.546], [10.814, 12.424, 8.269], [11.148, 6.106, 8.724], [3.601, 1.695, 6.466], [10.211, 0.795, 1.479], [13.423, 8.674, 2.233], [9.497, 1.193, 8.946], [8.387, 10.072, 14.164], [10.387, 9.851, 12.994], [9.796, 7.1, 10.397], [9.759, 4.232, 8.434], [12.312, 13.504, 0.307], [6.045, 7.579, 12.837], [1.02, 4.881, 9.375]], "Te": [[4.02, 13.789, 12.846], [10.633, 13.334, 5.949], [0.204, 2.648, 8.56], [6.927, 11.94, 4.679], [1.665, 11.31, 0.234], [10.409, 3.281, 1.527], [12.999, 2.712, 4.178], [2.163, 5.036, 11.717], [8.932, 3.058, 10.537], [11.736, 6.899, 1.564], [0.901, 7.286, 3.463], [0.46, 1.202, 12.281], [12.513, 4.581, 11.753], [8.296, 7.963, 4.119], [12.465, 10.041, 4.143], [4.47, 6.258, 4.932], [7.551, 7.802, 0.536], [4.107, 2.479, 10.095], [7.985, 9.59, 7.426]]}}, "structure_relaxed_by_dft": {"cubic_cell_side_angstrom": 14.318, "positions_angstrom": {"Ge": [[9.234, 10.467, 5.006], [1.275, 14.242, 2.305], [12.18, 11.264, 13.666], [13.779, 8.053, 12.929], [3.459, 6.862, 2.38], [13.383, 6.195, 9.718], [1.347, 11.717, 3.164], [2.842, 9.815, 12.41], [1.628, 12.921, 12.391], [7.546, 12.409, 9.964], [14.06, 5.185, 1.491], [11.373, 7.637, 13.371], [2.302, 13.046, 6.602], [0.647, 9.657, 4.778], [12.724, 2.985, 1.401], [14.004, 0.814, 0.555], [2.905, 2.543, 12.59], [0.105, 5.735, 13.355], [10.173, 5.683, 12.43], [8.151, 14.305, 5.695]], "Se": [[2.726, 5.824, 7.984], [8.084, 4.418, 5.173], [0.084, 8.3, 6.988], [5.35, 11.611, 9.638], [3.618, 10.953, 3.836], [11.03, 14.062, 9.87], [0.233, 14.212, 6.013], [7.556, 0.058, 8.335], [6.352, 5.928, 8.427], [6.612, 8.74, 11.005], [3.409, 0.891, 1.691], [11.55, 13.725, 2.481], [12.746, 11.082, 8.058], [10.508, 0.449, 13.607], [2.269, 2.992, 4.813], [7.985, 13.092, 12.218], [5.434, 3.05, 6.828], [3.948, 7.931, 13.55], [5.775, 3.018, 3.049], [11.359, 7.216, 6.643], [9.274, 11.099, 1.648], [6.507, 5.403, 11.95], [4.158, 14.14, 5.532], [1.861, 8.906, 10.078], [13.093, 11.833, 11.495], [7.935, 0.358, 2.299], [3.827, 9.313, 7.165], [2.322, 13.631, 8.917], [5.682, 12.051, 0.982], [2.75, 4.584, 1.468], [10.506, 2.347, 7.144]], "Si": [[2.504, 1.561, 8.508], [9.253, 10.918, 9.165], [2.067, 8.032, 7.909], [8.236, 5.468, 7.22], [2.56, 10.713, 5.844], [6.698, 11.477, 13.286], [0.618, 1.268, 4.221], [3.524, 2.876, 2.748], [13.856, 9.759, 0.275], [7.472, 6.71, 10.28], [4.781, 11.375, 11.874], [7.514, 12.422, 2.277], [10.281, 9.422, 10.666], [9.111, 7.461, 6.414], [5.813, 4.294, 4.918], [12.497, 10.087, 10.124], [13.985, 8.363, 10.586], [10.869, 12.376, 8.275], [11.212, 6.132, 8.687], [3.594, 1.815, 6.407], [10.029, 0.841, 1.489], [13.228, 8.667, 2.277], [9.562, 1.167, 8.869], [8.332, 9.993, 14.147], [10.349, 9.788, 12.996], [9.843, 7.081, 10.366], [9.886, 4.211, 8.383], [12.19, 13.538, 0.264], [6.051, 7.475, 12.823], [1.091, 4.954, 9.355]], "Te": [[4.097, 13.736, 12.529], [10.696, 13.356, 5.978], [0.26, 2.745, 8.482], [6.909, 11.961, 4.702], [1.728, 10.958, 0.597], [9.972, 3.286, 1.829], [12.909, 2.684, 4.077], [2.153, 5.095, 11.753], [9.021, 3.034, 10.465], [11.619, 6.831, 1.597], [0.76, 7.215, 3.356], [0.549, 1.168, 12.314], [12.631, 4.588, 11.741], [8.374, 8.022, 4.132], [12.338, 10.188, 4.064], [4.504, 6.392, 4.874], [7.584, 7.687, 0.51], [4.107, 2.572, 10.113], [7.977, 9.599, 7.406]]}}, "run_times": ["melt and quench on a learned NEP in LAMMPS, and an anneal on PET-MAD-S 1.6, 6 runs (100 atoms): 783 to 899 s each on 4 vCPUs (Intel Xeon).", "r²SCAN+rVV10 relaxation in VASP, 6 runs (100 atoms): 367 to 1,435 s each on 16 vCPUs (AMD EPYC, Intel Xeon).", "r²SCAN response to a field in VASP, with no result, 2 runs: 96 to 2,701 s each on 16 vCPUs (AMD EPYC, Intel Xeon).", "r²SCAN+rVV10 elastic constants in VASP, 6 runs (100 atoms): 632 to 953 s each on 16 vCPUs (AMD EPYC, Intel Xeon).", "HSE06 levels in VASP, 4 runs (100 atoms): 135 to 361 s each on 16 vCPUs (AMD EPYC, Intel Xeon).", "r²SCAN optical spectrum in VASP, 4 runs (100 atoms): 414 to 657 s each on 16 vCPUs (AMD EPYC, Intel Xeon).", "r²SCAN response to a field in VASP, 2 runs (100 atoms): 1,214 to 2,034 s each on 16 vCPUs (AMD EPYC, Intel Xeon).", "r²SCAN+rVV10 force constants in VASP, 2 runs (100 atoms): 316 to 404 s each on 16 vCPUs (Intel Xeon)."]}